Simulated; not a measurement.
{"formula": "LaInMo2O8", "space_group": "P-3m1", "property": "electric field gradients and quadrupole couplings", "method": {"name": "r²SCAN+U (U = 2.7 eV on Mo)", "program": "dft", "known_error": "In our tests on 74 crystals, none a known magnet or with a U, 83 quadrupole couplings lay typically 10% from the measured ones, but small ones can be far off, and in four salts with nearly degenerate d orbitals Fe's Mössbauer splittings were mostly 1.6 to 3 times too large."}, "notes": ["The gradients are for atoms at rest. Vzz is the tensor's principal value of largest size. A coupling is the size of eQVzz/h, for the isotope's tabulated quadrupole moment Q (Stone, IAEA, INDC(NDS)-0833, 2021). A site's number counts its element's sites in the structure's order.", "Spin–orbit coupling is left out, which can move the gradients at and beside In. In our tests it moved some heavy elements' by next to nothing, and Bi's in Bi₂Se₃ by over half.", "The remaining notes are on the crystal's structure and ground state.", "In our tests on oxides, the gap in r²SCAN with a U missed measured ones by 0.5 eV on average, and was about as often too wide as too narrow."], "structure": {"cell": {"a": 6.108, "c": 7.619}, "sites": [["La", "1a", 0, 0, 0], ["In", "1b", 0, 0, 0.5], ["Mo", "2d", "1/3", "2/3", 0.2798], ["O", "2d", "1/3", "2/3", 0.5054], ["O", "6i", 0.1739, 0.8261, 0.2026]], "relaxed_in": "r²SCAN+U (U = 2.7 eV on Mo)", "starting_structure": "a calculated one from the Open Quantum Materials Database"}, "values": {"sites": {"La": {"Vzz_1e21_V_per_m2": -12.8, "asymmetry": 0.0, "isotope": "139La", "quadrupole_coupling_size_MHz": 63.6, "highest_NQR_line_MHz": 13.6}, "In": {"Vzz_1e21_V_per_m2": -4.49, "asymmetry": 0.0, "Vzz_axis": "along c", "isotope": "115In", "quadrupole_coupling_size_MHz": 83.8, "highest_NQR_line_MHz": 14.0}, "Mo": {"Vzz_1e21_V_per_m2": 0.121, "asymmetry": 0.0, "isotope": "95Mo", "quadrupole_coupling_size_MHz": 0.064, "highest_NQR_line_MHz": 0.019}, "O1": {"Vzz_1e21_V_per_m2": 0.106, "asymmetry": 0.0, "isotope": "17O", "quadrupole_coupling_size_MHz": 0.066, "highest_NQR_line_MHz": 0.02}, "O2": {"Vzz_1e21_V_per_m2": 2.23, "asymmetry": 0.05, "isotope": "17O", "quadrupole_coupling_size_MHz": 1.38, "highest_NQR_line_MHz": 0.414}}}, "ground_state": {"method": "r²SCAN+U", "program": "dft", "energy_above_hull_meV_per_atom": 190, "magnetic_order": "none"}, "notes_on_the_results": {"notes": ["By Löwdin's projections, In's p orbital along the axis of Vzz holds 0.25 electrons, and the two across it 0.16 each on average. These counts move charge from anions to cations, so they compare only between sites with like neighbours, and to about 0.03 electron. In our tests an imbalance of under 0.2 electron followed the gradient poorly."]}, "run_times": {"this_property": ["r²SCAN+U single point with electric field gradients (12 atoms, 144 k-points): 16 s on 4 vCPUs (AMD EPYC).", "r²SCAN+U single point (12 atoms, 144 k-points): 12 s on 4 vCPUs (AMD EPYC).", "Together these used 1.9 vCPU-minutes."]}}